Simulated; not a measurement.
{"formula": "Tl2LaPrS4", "space_group": "P2/m", "property": "band gap", "method": {"name": "HSE06, without phonons or spin–orbit coupling, but for the values that name the coupling", "program": "our DFT code", "known_error": "In our tests on six semiconductors with 4f electrons in the core, HSE06's gap was narrower than the measured one, mostly an edge of absorption, by 0.35 eV on average and by up to 0.6."}, "notes": ["Real 4f levels can lie within the gap, and absorb light below it.", "Coordinates of k are in the reciprocal axes of the conventional cell.", "The remaining notes are on the crystal's structure and ground state.", "Pr is calculated as trivalent, with its 4f electrons held in the core, so their moment and levels are left out. Its PAW file is pslibrary's, regenerated with an added f projector that was set by agreement with VASP.", "The ground state's values with spin–orbit coupling are our DFT code's without it, plus the changes that VASP finds in r²SCAN, since our DFT code can't add it with our PAW files that hold 4f electrons in the core."], "structure": {"cell": {"a": 7.306, "b": 4.218, "c": 7.782, "beta": 108.23}, "sites": [["Tl", "1a", 0, 0, 0], ["Tl", "1e", 0.5, 0.5, 0], ["La", "1f", 0, 0.5, 0.5], ["Pr", "1g", 0.5, 0, 0.5], ["S", "2m", 0.2382, 0, 0.7088], ["S", "2n", 0.2656, 0.5, 0.2911]], "relaxed_in": "r²SCAN+rVV10", "starting_structure": "a calculated one from the Alexandria database"}, "values": {"band_gap_eV": 2.33, "gap_type": "indirect", "valence_top_at": "zone-boundary point k = (0, 0, 0.5)", "conduction_bottom_at": "zone-boundary point k = (0.5, 0.5, −0.5)", "least_direct_gap_eV": 2.47, "least_direct_gap_at": "zone-boundary point k = (0, 0, 0.5)", "band_gap_with_spin_orbit_eV": 2.32, "least_direct_gap_with_spin_orbit_eV": 2.48}, "ground_state": {"method": "r²SCAN+rVV10", "program": "our DFT code", "energy_above_hull_meV_per_atom": 4, "band_gap_eV": 1.94, "band_gap_with_spin_orbit_eV": 1.93, "magnetic_order_without_4f_moments": "none"}, "notes_on_the_results": {"notes": ["The gap with spin–orbit coupling is HSE06's, less the 0.01 eV that the coupling takes from the gap in VASP's r²SCAN on this structure. That is only an estimate. The least direct gap with it is estimated in the same way. The coupling can't be added in our DFT code, since our PAW files with 4f electrons in the core are only scalar-relativistic."]}, "run_times": {"this_property": ["Our DFT code, HSE06 single point with band energies (8 atoms, 48 k-points, bands at 6 k-points): 94 s on 16 vCPUs (Intel Xeon)."]}}